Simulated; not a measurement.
{"formula": "Y3Au2Ga7", "space_group": "Cmmm", "property": "relaxed structure and formation energy", "method": {"name": "r²SCAN", "program": "our DFT code", "known_error": "On alloys and other crystals with few anions or none in our tests, it missed measured formation enthalpies by 0.05 eV per atom and volumes by 1.5% on average. Its competing phases and elements may have used any of our builds. Put on one zero, their energies agreed within 0.13 meV per atom in nine of ten, but about one magnetic run in fifty ended in another state."}, "notes": ["A learned potential took the relaxation's first steps, and DFT finished it. No distortion of lower symmetry was looked for, except any that an order of spins or orbitals brings, so the crystal may be unstable against one.", "The values with spin–orbit coupling rest on a further run, with no atom moved. All the others leave it out. In our tests on six compounds, our DFT code and VASP differed by 0.01 eV per atom on average in the coupling's effect on the formation energy.", "The hull is built from a list of measured and predicted phases of these elements, in the same method. Most of those were relaxed by a learned potential and then loosely by DFT, which in a few left the potential's cell as it was.", "In our tests the cohesive energies of 22 transition metals missed by 0.4 eV per atom on average, and a compound carries its elements' errors in proportion.", "The states at the Fermi level are averaged over about 0.1 eV.", "A label such as Y1 counts that element's sites, in the structure's order.", "The formation energy is relative to hcp Y (ferromagnetic in r²SCAN, unlike the real metal; the moments lower that metal by about 40 meV per Y atom), fcc Au and α-Ga.", "Our list of phases has no other structure of this formula, so none was compared."], "structure": {"cell": {"a": 4.203, "b": 26.902, "c": 4.206}, "sites": [["Y", "2a", 0, 0, 0], ["Y", "4j", 0, 0.3155, 0.5], ["Au", "4i", 0, 0.135, 0], ["Ga", "2c", 0.5, 0, 0.5], ["Ga", "4i", 0, 0.227, 0], ["Ga", "4i", 0, 0.4199, 0], ["Ga", "4j", 0, 0.0801, 0.5]], "relaxed_in": "r²SCAN", "before_relaxation": {"source": "a calculated one from the Alexandria database", "space_group": "Cmmm", "cell": {"a": 4.247, "b": 27.172, "c": 4.229}, "sites": [["Y", "2a", 0, 0, 0], ["Y", "4j", 0, 0.3153, 0.5], ["Au", "4i", 0, 0.1355, 0], ["Ga", "2c", 0.5, 0, 0.5], ["Ga", "4i", 0, 0.2274, 0], ["Ga", "4i", 0, 0.4201, 0], ["Ga", "4j", 0, 0.0796, 0.5]]}}, "values": {"formation_energy_eV_per_atom": -0.647, "energy_above_hull_meV_per_atom": 46, "cohesive_energy_eV_per_atom": 3.9, "band_gap_eV": 0.0, "states_at_fermi_level_per_eV_per_atom": 0.39, "unenhanced_sommerfeld_coefficient_mJ_per_K2_per_mol_of_atoms": 0.93, "density_g_per_cm3": 8.02, "volume_Å3_per_atom": 19.82, "magnetic_order": "none", "formation_energy_with_spin_orbit_eV_per_atom": -0.661, "band_gap_with_spin_orbit_eV": 0.0, "states_at_fermi_level_with_spin_orbit_per_eV_per_atom": 0.4, "dimensions_of_bonding": 3, "is_polar": false, "nearest_neighbours_Å": {"Ga–Ga": 2.44, "Au–Ga": 2.48, "Y–Ga": 2.97}, "neighbours": {"Y1": "12 Ga (4 at 2.97 and 8 at 3.01 Å) [cuboctahedron]", "Y2": "10 Ga (2 at 3.18, 4 at 3.19 and 4 at 3.51 Å) and 4 Au at 3.26 Å", "Au": "5 Ga (1 at 2.48 and 4 at 2.57 Å) and 4 Y at 3.26 Å", "Ga1": "4 Y at 2.97 Å and 8 Ga at 3.01 Å [cuboctahedron]", "Ga2": "2 Ga at 2.44 Å, 1 Au at 2.48 Å and 6 Y (2 at 3.18 and 4 at 3.19 Å)", "Ga3 and Ga4": "2 Au at 2.57 Å (110° apart), 6 Ga at 2.97 to 3.01 Å and 4 Y (2 at 3.01 and 2 at 3.51 Å) [distorted cuboctahedron]"}, "lowest_mixture_of_other_formulas": [{"formula": "YAuGa3", "space_group": "I4mm", "share_of_atoms": 0.625, "formation_energy_eV_per_atom": -0.614, "structure_is_by_analogy": true}, {"formula": "YGa2", "space_group": "P6/mmm", "share_of_atoms": 0.25, "formation_energy_eV_per_atom": -0.773, "structure_is_from": "the Materials Project"}, {"formula": "YAuGa", "space_group": "Imm2", "share_of_atoms": 0.125, "formation_energy_eV_per_atom": -0.921, "structure_is_by_analogy": true}], "energy_above_that_mixture_meV_per_atom": 46}, "notes_on_the_results": {"notes": ["No lower state came from starting with parallel or opposed spins."]}, "run_times": {"relaxation_and_ground_state": ["The learned potential PET-MAD, first guess at the structure, which DFT may not use (12 atoms): 11 s on 4 vCPUs (AMD EPYC).", "Our DFT code, r²SCAN single point, 9 runs (12 atoms): from 14 s (140 k-points, light settings) to 50 s (140 k-points, spin-polarised, light settings) on 4 vCPUs, summing to 3.8 min.", "Our DFT code, r²SCAN single point, 5 runs: from 11 s (12 atoms, 384 k-points) to 27 s (24 atoms, 98 k-points, spin-polarised, light settings) on 16 vCPUs (AMD EPYC), summing to 98 s.", "Our DFT code, r²SCAN relaxation, 2 runs (12 atoms): 16 s (243 k-points, 6 steps) and 23 s (384 k-points, 4 steps) on 16 vCPUs (AMD EPYC).", "Our DFT code, r²SCAN single point with band energies (12 atoms, 200 k-points, bands at 179 k-points): 17 s on 16 vCPUs (AMD EPYC).", "Our DFT code, r²SCAN single point with density of states (12 atoms, 100 k-points, 800-point k-mesh for the density of states): 14 s on 16 vCPUs (AMD EPYC).", "Our DFT code, r²SCAN+SOC single point with density of states (12 atoms, 100 k-points, 800-point k-mesh for the density of states): 35 s on 16 vCPUs (AMD EPYC).", "Together these used 70 vCPU-minutes."]}}